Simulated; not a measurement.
{"formula": "VP4", "space_group": "C2/c", "property": "orbital make-up of the electronic states", "method": {"name": "r²SCAN, with Löwdin's projections of the states", "program": "our DFT code", "known_error": "In our tests on 61 crystals, our DFT code and VASP agreed within 0.05 eV on a centre and 1 point on a share nine times in ten, but another choice of orbitals often changes a share by 10 to 60% of itself, and typically moves a centre by 0.1 eV, or by 0.3 for an early metal's d and 0.7 for a metal's p."}, "notes": ["Our DFT code projects the states on free atoms' orbitals, made orthogonal by Löwdin's method, and our own script averages over energy, so counts and shares are approximate.", "A shell's centre is the mean energy of the middle 80% of its filled states, over all its element's atoms, and its marks are the means around their 10% and 90% points. Its count includes its share of the bonds, so a formally empty shell has one too.", "Energies are from the valence-band top, and states are counted down to −17 eV. A shell may have gaps between its marks, so its centre is a mean and needn't be a level. Weight in a distant band can pull a mark far out, and the centre too.", "The shares of the highest filled and the lowest empty state are means over any states that are degenerate with them. Those within 0.3 eV can differ, since a flatter band nearby can outweigh that state.", "The rest of the states lies in shells that aren't named, such as most elements' outer s, or in no orbital, as between the atoms. Most metals' empty p shells aren't projected on, so their neighbours' counts and shares take in part of that weight.", "The remaining notes are on the crystal's structure and ground state.", "r²SCAN can choose the wrong magnetic order, or give one to a crystal that really has none."], "caution": "The crystal's structure or ground state is in some doubt; see the notes after the results.", "structure": {"cell": {"a": 5.308, "b": 11.088, "c": 6.073, "beta": 112.02}, "sites": [["V", "4e", 0, 0.0677, 0.25], ["P", "8f", 0.2227, 0.4111, 0.3227], ["P", "8f", 0.223, 0.2705, 0.8136]], "relaxed_in": "r²SCAN", "starting_structure": "a measured one from the Crystallography Open Database"}, "values": {"filled_shells": {"V 3d": {"electrons_per_atom": 4.0, "centre_eV": -1.75, "lower_mark_eV": -5.1, "upper_mark_eV": -0.4}, "P 3p": {"electrons_per_atom": 3.5, "centre_eV": -4.72, "lower_mark_eV": -10.4, "upper_mark_eV": -1.8}}, "shares_within_0.3_eV_of_the_valence_band_top_percent": {"V 3d": 72, "P 3p": 22, "the rest": 7}, "shares_within_0.3_eV_of_the_conduction_band_bottom_percent": {"V 3d": 48, "P 3p": 38, "the rest": 14}, "shares_of_the_highest_filled_state_percent": {"V 3d": 72, "P 3p": 22, "the rest": 6}, "shares_of_the_lowest_empty_state_percent": {"V 3d": 48, "P 3p": 37, "the rest": 15}}, "ground_state": {"method": "r²SCAN", "program": "our DFT code", "energy_above_hull_meV_per_atom": 0, "magnetic_order": "antiferromagnetic"}, "notes_on_the_results": {"notes": ["The remaining notes are on the crystal's structure and ground state.", "Calculated moments can open a gap as narrow as this crystal's in one that is really a metal, as r²SCAN's do in TaSe₂, though a real gap may also be wider."]}, "run_times": {"this_property": ["Our DFT code, r²SCAN single point with density of states (20 atoms, 90 k-points, 550-point k-mesh for the density of states, spin-polarised): 45 s on 16 vCPUs (AMD EPYC)."]}}